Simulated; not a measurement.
{"formula": "K2CaPaSe4", "space_group": "P2/m", "property": "orbital make-up of the electronic states", "method": {"name": "r²SCAN+rVV10, with Löwdin's projections of the states", "program": "our DFT code", "known_error": "In our tests on 61 crystals, our DFT code and VASP agreed within 0.05 eV on a centre and 1 point on a share nine times in ten, but another choice of orbitals often changes a share by 10 to 60% of itself, and typically moves a centre by 0.1 eV, or by 0.3 for an early metal's d and 0.7 for a metal's p."}, "notes": ["Our DFT code projects the states on free atoms' orbitals, made orthogonal by Löwdin's method, and our own script averages over energy, so counts and shares are approximate.", "A shell's centre is the mean energy of the middle 80% of its filled states, over all its element's atoms, and its marks are the means around their 10% and 90% points. Its count includes its share of the bonds, so a formally empty shell has one too.", "Energies are from the valence-band top, and states are counted down to −12 eV, or −17 for K 3p, Pa 6d and Se 4p. A shell may have gaps between its marks, so its centre is a mean and needn't be a level. Weight in a distant band can pull a mark far out, and the centre too.", "In reality the 5f states of Pa are much changed by spin–orbit coupling and by correlation, which are left out, so their figures are only a rough guide.", "The shares of the highest filled and the lowest empty state are means over any states that are degenerate with them. Those within 0.3 eV can differ, since a flatter band nearby can outweigh that state.", "The rest of the states lies in shells that aren't named, such as most elements' outer s, or in no orbital, as between the atoms. Most metals' empty p shells aren't projected on, so their neighbours' counts and shares take in part of that weight.", "The empty d shell of Ca is projected on for the shares, and not for the counts.", "The d shells of Ca and Pa are wide enough to take in part of the neighbours' states, so their weight in the filled states can be too high.", "These states are calculated without spin–orbit coupling, which would split Se 4p.", "The remaining notes are on the crystal's structure and ground state.", "Few compounds of Pa have been made, so a missing competing phase is likelier than usual.", "A partly filled 5f shell has several states in r²SCAN, and a calculation can end in one that is up to 0.1 eV per atom above the lowest, with another gap and another ranking of the magnetic orders.", "r²SCAN puts the filled 5f levels of protactinium too high and the empty ones too low, so the real gap may be much wider than r²SCAN's.", "With spin–orbit coupling a gap in r²SCAN+rVV10 is usually too narrow, so it needn't be nearer the real one than the gap without.", "r²SCAN+rVV10 can choose the wrong magnetic order, or give one to a crystal that really has none."], "caution": "The crystal's structure or ground state is in some doubt; see the notes after the results.", "values": {"filled_shells": {"K 3p": {"electrons_per_atom": 6.0, "centre_eV": -14.48, "lower_mark_eV": -14.8, "upper_mark_eV": -14.1}, "Pa 6d": {"electrons_per_atom": 2.4, "centre_eV": null, "lower_mark_eV": null, "upper_mark_eV": -2.7}, "Pa 5f": {"electrons_per_atom": 1.8, "centre_eV": -0.98, "lower_mark_eV": -2.8, "upper_mark_eV": 0.0}, "Se 4p": {"electrons_per_atom": 4.9, "centre_eV": -2.8, "lower_mark_eV": -3.9, "upper_mark_eV": -1.9}}, "shares_within_0.3_eV_of_the_valence_band_top_percent": {"Pa 5f": 99}, "shares_within_0.3_eV_of_the_conduction_band_bottom_percent": {"Pa 5f": 77, "Pa 6d": 12, "Se 4p": 5, "Ca 3d": 2, "the rest": 5}, "shares_of_the_highest_filled_state_percent": {"Pa 5f": 99, "Se 4p": 1}, "shares_of_the_lowest_empty_state_percent": {"Pa 5f": 77, "Pa 6d": 16, "Se 4p": 3, "Ca 3d": 1, "the rest": 4}}, "structure": {"cell": {"a": 7.356, "b": 4.294, "c": 7.917, "beta": 108.06}, "sites": [["K", "1a", 0, 0, 0], ["K", "1e", 0.5, 0.5, 0], ["Ca", "1f", 0, 0.5, 0.5], ["Pa", "1g", 0.5, 0, 0.5], ["Se", "2m", 0.2482, 0, 0.7087], ["Se", "2n", 0.2715, 0.5, 0.2897]], "relaxed_in": "r²SCAN+rVV10", "starting_structure": "a calculated one from the Alexandria database"}, "ground_state": {"method": "r²SCAN+rVV10", "program": "our DFT code", "energy_above_hull_meV_per_atom": 3, "magnetic_order": "antiferromagnetic"}, "notes_on_the_results": {"notes": ["Part of Pa 6d lies far down, among the s bands, which pull its lower mark down to −12.9 eV, and can pull its centre too, which comes out at −4.67 eV, so neither is given as a value.", "The highest energy at which K 3p holds most of the states is −14.16 eV, and the next band begins 0.55 eV above that.", "The remaining notes are on the crystal's structure and ground state.", "The ground state's moments on protactinium are the spins alone, without the orbital moments that spin–orbit coupling brings. The real moments on protactinium, and their order, may be quite different, or they may vanish."]}, "run_times": {"this_property": ["Our DFT code, r²SCAN+rVV10 single point with density of states, 2 runs (16 atoms, 80 k-points, 448-point k-mesh for the density of states, spin-polarised): 2.1 to 3.2 min each on 16 vCPUs (Intel Xeon).", "Of these, the runs added for the analysis of the shells (methods run: r²SCAN+rVV10) used 52 vCPU-minutes.", "Of these, the runs added for the analysis of the band edges (methods run: r²SCAN+rVV10) used 34 vCPU-minutes.", "A calculation may also rest on runs that weren't added for it."]}}